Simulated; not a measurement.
{"formula": "Y3ZrO6", "space_group": "R-3", "property": "elastic stiffness", "method": {"name": "r²SCAN, from the stresses under strains of about 1% with the atoms relaxed, at 0 K", "program": "dft", "known_error": "In our tests of r²SCAN on semiconductors and insulators without moments, the bulk modulus was typically 6% from the measured one (167 crystals), and the shear modulus 4%, mostly too high (57)."}, "notes": ["The constants are the independent ones, in Voigt's notation, with x along a and y in the plane of a and b.", "The first three moduli are a polycrystal's, as Hill's means of Reuss's and Voigt's bounds, and they give the sound speeds and the Debye temperature. The hydrostatic bulk modulus is a single crystal's, in the limit of zero pressure. The minimum conductivity is Cahill's estimate of what vibrations alone would carry in the same solid fully disordered, at high temperature, and isn't the crystal's.", "An elastically stable crystal can still have unstable vibrations."], "caution": "The crystal's structure or ground state is in some doubt; see the notes after the results.", "structure": {"cell": {"a": 9.476, "c": 11.17}, "sites": [["Y", "18f", 0.0368, 0.256, 0.2166], ["Zr", "3a", 0, 0, 0], ["Zr", "3b", 0, 0, 0.5], ["O", "18f", 0.0289, 0.2278, 0.4151], ["O", "18f", 0.032, 0.1871, 0.8849]], "relaxed_in": "r²SCAN", "starting_structure": "a calculated one from the Alexandria database"}, "values": {"bulk_modulus_GPa": 153, "shear_modulus_GPa": 61.8, "young_modulus_GPa": 163, "poisson_ratio": 0.32, "elastically_stable": true, "elastic_constants_GPa": {"C11": 234, "C12": 87.3, "C13": 127, "C33": 231, "C44": 62.7, "C14": -1.4, "C15": 13.4}, "density_g_per_cm3": 5.21, "hydrostatic_bulk_modulus_GPa": 152, "bulk_modulus_bounds_GPa": [152, 153], "shear_modulus_bounds_GPa": [59.9, 63.6], "universal_anisotropy_index": 0.31, "bulk_over_shear_modulus": 2.47, "young_moduli_along_x_y_z_GPa": [159, 159, 131], "linear_compressibilities_along_x_y_z_per_TPa": [2.48, 2.48, 1.61], "longitudinal_sound_speed_km_per_s": 6.72, "transverse_sound_speed_km_per_s": 3.44, "mean_sound_speed_km_per_s": 3.86, "debye_temperature_K": 471, "minimum_lattice_thermal_conductivity_W_per_m_K": 1.3}, "ground_state": {"method": "r²SCAN", "program": "dft", "energy_above_hull_meV_per_atom": 88, "magnetic_order": "none"}, "notes_on_the_results": {"notes": ["The remaining notes are on the crystal's structure and ground state.", "In r²SCAN, a gap as narrow as this crystal's is often half the real one, or less."]}, "run_times": {"this_property": ["r²SCAN relaxation in a fixed cell for the elastic constants, 4 runs (20 atoms, 10×10×10 k-mesh): from 5.9 min (5 steps) to 7.0 min (6 steps) on 16 vCPUs (AMD EPYC), summing to 26 min."]}}